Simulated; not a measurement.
{"formula": "RbSrBiCl6", "space_group": "P-31c", "property": "band gap", "method": {"name": "HSE06, without phonons or spin–orbit coupling, but for the values that name the coupling", "program": "dft", "known_error": "In our tests on 56 compounds of Tl, Pb or Bi, HSE06 without spin–orbit coupling missed the measured gap by 0.5 eV on average, and was usually too wide."}, "notes": ["The change that spin–orbit coupling makes to the gap is from HSE06 made self-consistent with it.", "In our tests on 16 gaps under 4 eV, HSE06 with the coupling was 0.2 eV narrower than measured on average, and it can be 1 eV narrower in an ionic crystal."], "structure": {"cell": {"a": 7.381, "c": 13.163}, "sites": [["Rb", "2b", 0, 0, 0], ["Sr", "2c", "1/3", "2/3", 0.25], ["Bi", "2d", "2/3", "1/3", 0.25], ["Cl", "12i", 0.0171, 0.3795, 0.632]], "relaxed_in": "r²SCAN+rVV10", "starting_structure": "a calculated one from the Alexandria database"}, "values": {"band_gap_eV": 5.3, "gap_type": "indirect", "valence_top_at": "M", "conduction_bottom_at": "Γ", "least_direct_gap_eV": 5.36, "least_direct_gap_at": "Γ", "band_gap_with_spin_orbit_eV": 4.05, "gap_type_with_spin_orbit": "indirect, but nearly direct", "least_direct_gap_with_spin_orbit_eV": 4.07}, "ground_state": {"method": "r²SCAN+rVV10", "program": "dft", "energy_above_hull_meV_per_atom": 54, "band_gap_eV": 4.74, "band_gap_with_spin_orbit_eV": 3.51, "magnetic_order": "none"}, "run_times": {"this_property": ["HSE06 single point with band energies, 2 runs (18 atoms, 12 k-points): 18 s (bands at 1 k-point) and 57 s (bands at 4 k-points) on 16 vCPUs (Intel Xeon).", "HSE06+SOC single point with band energies (18 atoms, 12 k-points, bands at 1 k-point): 2.3 min on 32 vCPUs (Intel Xeon).", "Together these used 93 vCPU-minutes."]}}